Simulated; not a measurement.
{"formula": "C9H14N4O3", "space_group": "Pc", "property": "refractive index and optical absorption", "method": {"name": "r²SCAN+rVV10 by independent particles, moved to HSE06's gap, without excitons, local fields, phonons or spin–orbit coupling", "program": "dft", "known_error": "In our tests on three crystals of molecules or rare-gas atoms the refractive index was 6 to 9% too high, partly because their relaxed cells are denser than the measured ones."}, "notes": ["Local fields, which are strong in a molecule or a molecular ion, would lower the index most along its bonds, and can halve the birefringence, though they hardly changed a carbonate's.", "The onsets rest on HSE06's gap, which is too narrow in such crystals, and leave out excitons, which lower a real edge and so take back much of that error, or reverse it. In our two tests, that gap lay 0.3 and 0.4 eV above the measured edge of absorption.", "Coordinates of k are in the reciprocal axes of the conventional cell.", "The remaining notes are on the crystal's structure and ground state.", "In a crystal of molecules, the gap in r²SCAN+rVV10 was typically 35 to 45% narrower than by G₀W₀ in our tests."], "values": {"refractive_index_at_long_wavelengths": 1.64, "electronic_permittivity": 2.7, "refractive_index_at_589_nm": 1.67, "refractive_index_at_589_nm_by_polarisation": {"at 30° from a": 1.6, "along b": 1.69, "at 56° from c": 1.71}, "birefringence_at_long_wavelengths": 0.107, "birefringence_at_589_nm": 0.115, "abbe_number": 42, "onset_of_direct_absorption_at_1_per_μm_eV": 4.96, "onset_above_band_gap_eV": 0.35, "onset_of_direct_absorption_at_10_per_μm_eV": 5.02, "direct_absorption_at_589_nm_per_μm": 0, "efficiency_of_an_ideal_solar_cell_0.5_μm_thick_by_direct_absorption_percent": 0.0}, "structure": {"cell": {"a": 4.536, "b": 13.886, "c": 9.033, "beta": 116.66}, "sites": [["C", "2a", 0, 0.0027, 0], ["C", "2a", 0.0748, 0.366, 0.3294], ["C", "2a", 0.0851, 0.2022, 0.0573], ["C", "2a", 0.2274, 0.4429, 0.7306], ["C", "2a", 0.2666, 0.4597, 0.1726], ["C", "2a", 0.2933, 0.1268, 0.1806], ["C", "2a", 0.7804, 0.0732, 0.8682], ["C", "2a", 0.8745, 0.2172, 0.7508], ["C", "2a", 0.9587, 0.3829, 0.6737], ["H", "2a", 0.0402, 0.4401, 0.0621], ["H", "2a", 0.1542, 0.3086, 0.4217], ["H", "2a", 0.2145, 0.0158, 0.4795], ["H", "2a", 0.2282, 0.2671, 0.0717], ["H", "2a", 0.37, 0.1532, 0.3064], ["H", "2a", 0.4714, 0.4603, 0.1402], ["H", "2a", 0.5143, 0.1105, 0.164], ["H", "2a", 0.5521, 0.0865, 0.8785], ["H", "2a", 0.7167, 0.0446, 0.7456], ["H", "2a", 0.7153, 0.3881, 0.5713], ["H", "2a", 0.8617, 0.3417, 0.2168], ["H", "2a", 0.8641, 0.0631, 0.4945], ["H", "2a", 0.8716, 0.2192, 0.0785], ["H", "2a", 0.9995, 0.4289, 0.3773], ["O", "2a", 0.1083, 0.041, 0.1625], ["O", "2a", 0.3467, 0.3877, 0.2972], ["O", "2a", 0.6654, 0.1975, 0.6115], ["N", "2a", 0.0643, 0.304, 0.7713], ["N", "2a", 0.3863, 0.3136, 0.8826], ["N", "2a", 0.4828, 0.3971, 0.8574], ["N", "2a", 0.9569, 0.1642, 0.8881]], "relaxed_in": "r²SCAN+rVV10", "starting_structure": "a measured one from the Crystallography Open Database"}, "ground_state": {"method": "r²SCAN+rVV10", "program": "dft", "energy_above_hull_meV_per_atom": 274, "magnetic_order": "none"}, "notes_on_the_results": {"notes": ["Every transition is moved up by 1.16 eV, which makes the least direct gap 4.96 eV, as in HSE06. The band gap in HSE06 is 4.62 eV, and without phonons nothing is absorbed between the two.", "The transition across r²SCAN+rVV10's least direct gap, at the zone-boundary point k = (0.5, 0, 0), is weak: its Kane energy 2|p|²/m is 0.07 eV, as a mean over polarisations. The first transition at that point whose mean Kane energy is 1 eV or more lies 2.11 eV higher. But absorption is strong just above that gap, so the transition across the least direct gap doesn't describe the edge.", "Some polarisation reaches 1 per μm at 4.96 eV, and at 5.13 eV all of them do, a spread of 0.17 eV. The first polarisation lies along b and the last nearly perpendicular to the bc plane, 90° apart.", "Up to 12 eV, the mean ε₂, smoothed by 0.1 eV, has 6 peaks, of which the lowest in energy and the most prominent are 0.74 at 5.1 eV, 1.3 at 6.1 eV, 2.7 at 7.2 eV and 1.1 at 8.7 eV.", "The remaining notes are on the crystal's structure and ground state.", "Its volume ends 6% smaller than in the measured structure from which it began. The calculation leaves out thermal and zero-point expansion."]}, "run_times": {"this_property": ["HSE06 single point with band energies (60 atoms, 12 k-points, bands at 7 k-points): 34 s on 16 vCPUs (AMD EPYC).", "r²SCAN+rVV10 single point with independent-particle optics (60 atoms, 36 k-points, 18-point k-mesh for the optics, 220 bands, k·p interpolation between the k-points): 47 s on 16 vCPUs (AMD EPYC).", "r²SCAN+rVV10 single point with independent-particle optics (60 atoms, 36 k-points, 1 k-point for the optics, 86 empty bands): 37 s on 16 vCPUs (AMD EPYC).", "Together these used 31 vCPU-minutes."]}}